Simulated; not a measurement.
{"material": "amorphous Sm₀.₇Mg₀.₃O₁.₃₅ on GaN", "family": "amorphous insulators on GaN and silicon carbide", "design": {"channel": "GaN", "host": "Sm", "guest": "Mg", "share": 0.3, "nitrogen": 0}, "what": "one periodic stack of amorphous Sm₀.₇Mg₀.₃O₁.₃₅ and GaN(0001), with two interfaces", "formula": "Ga120Mg14Sm32H18N120O71", "method": "Quenched from the melt with the learned potential PET-MAD, and partly relaxed in r²SCAN (our DFT code) with the channel's inner planes held. The barriers use this stack's line-up, HSE06 edges for the channel, and dielectric-dependent PBE0 edges for the vibrating glass. The channel is two mirrored halves, whose backs are capped with hydrogen and face each other across a gap.", "check_against_measurements": {"summary": "Barriers for holes were compared with 18 photoemission values from three groups, mostly of simple oxides on GaN. A change of insulator within one group's values was 0.63 eV off, against 1.03 eV for predicting no change, but among the metal oxides alone it was hardly better than predicting no change. Barriers for electrons failed the same check (1.6 eV off, no better than no change), and oxynitrides, the interface's own dipole and the other properties are unchecked.", "properties": {"barrier for holes": {"bar": "missed, with an error in a change of 0.63 eV, where 0.5 was allowed and predicting no change gives 1.03", "least_change_taken_as_resolved": "0.65 eV"}}, "failed": {"barrier for electrons": "an error in a change of 1.63 eV, against a bar of 0.50 and 1.60 for predicting no change"}}, "known_limit": "Against 12 measured cases on GaN and SiC, ten of this method's conduction edges were within about 0.8 eV, as often high as low. MgO's was about 3 eV too low, and that of an oxide of Al and Ti 1.5 eV too high. So a change in the barrier for electrons between insulators was no better than predicting none. Where our DFT code holds a lanthanide's 4f shell in the core, it uses pslibrary's PAW files with an added f projector. That projector was set by agreement with VASP, so a repeat in VASP isn't wholly independent.", "caveats": ["The learned potential treated Sm as Y. DFT has Sm with its 4f shell in the core, so the edges leave out any 4f levels.", "By our own rule, a cell is partly crystallised if its cations' strongest Bragg peak is over half a perfect crystal's. Glassy ones have 0.15 to 0.4 of it, and some lie between.", "The hybrid's gaps of these glasses can miss those of real films by about 2 eV either way. Silica's is 9.9 eV against a measured 8.9 (Afanas'ev and Stesmans, 2000), and MgO's barriers on GaN are 2.3 eV for holes and 0.1 for electrons, against a measured 1.2 and 2.8 (Supardan and colleagues, 2019)."], "quench_ps": 13.8, "partly_crystallised": false, "strongest_bragg_peak_of_the_cations": 0.243, "barriers_ev": {"electrons": 1.548, "holes": 0.62}, "r2scan_gap_at_one_k_point_ev": 2.196, "largest_force_left_ev_angstrom": 0.313, "structure_from_learned_potential": {"lattice_angstrom": [[9.567, 5.524, 0.0], [-9.567, 5.524, 0.0], [0.0, 0.0, 46.38]], "sites_fractional": [["Ga", 0.9944, 0.4942, 0.6054], ["Ga", 0.1575, 0.8237, 0.6039], ["Ga", 0.9981, 0.9976, 0.5956], ["Ga", 0.1682, 0.3369, 0.6046], ["Ga", 0.3364, 0.6706, 0.6051], ["Ga", 0.3304, 0.1638, 0.6051], ["Ga", 0.5006, 0.4995, 0.6068], ["Ga", 0.6666, 0.8296, 0.6052], ["Ga", 0.5033, 0.0003, 0.6051], ["Ga", 0.6629, 0.3316, 0.6069], ["Ga", 0.8281, 0.6622, 0.6068], ["Ga", 0.8318, 0.1661, 0.6053], ["N", 0.1637, 0.6609, 0.591], ["N", 0.3295, 0.9947, 0.5921], ["N", 0.1655, 0.1671, 0.5906], ["N", 0.3353, 0.5017, 0.5916], ["N", 0.5031, 0.8347, 0.5906], ["N", 0.496, 0.3299, 0.5916], ["N", 0.6656, 0.6637, 0.5912], ["N", 0.8316, 0.9993, 0.5905], ["N", 0.667, 0.1675, 0.5914], ["N", 0.8303, 0.4986, 0.5915], ["N", 0.9934, 0.8282, 0.5902], ["N", 0.9992, 0.3309, 0.5909], ["Ga", 0.1664, 0.665, 0.5491], ["Ga", 0.3334, 0.9995, 0.5495], ["Ga", 0.169, 0.1692, 0.5479], ["Ga", 0.3347, 0.501, 0.5494], ["Ga", 0.5001, 0.8335, 0.549], ["Ga", 0.5005, 0.3337, 0.5496], ["Ga", 0.6665, 0.6658, 0.5494], ["Ga", 0.8305, 0.0, 0.548], ["Ga", 0.6665, 0.1674, 0.5494], ["Ga", 0.8327, 0.4995, 0.5496], ["Ga", 0.9987, 0.8298, 0.5477], ["Ga", 0.9999, 0.3333, 0.5491], ["N", 0.0, 0.5, 0.5352], ["N", 0.1667, 0.8333, 0.5352], ["N", 0.0, 0.0, 0.5352], ["N", 0.1667, 0.3333, 0.5352], ["N", 0.3333, 0.6667, 0.5352], ["N", 0.3333, 0.1667, 0.5352], ["N", 0.5, 0.5, 0.5352], ["N", 0.6667, 0.8333, 0.5352], ["N", 0.5, 0.0, 0.5352], ["N", 0.6667, 0.3333, 0.5352], ["N", 0.8333, 0.6667, 0.5352], ["N", 0.8333, 0.1667, 0.5352], ["Ga", 0.0, 0.5, 0.493], ["Ga", 0.1667, 0.8333, 0.493], ["Ga", 0.0, 0.0, 0.493], ["Ga", 0.1667, 0.3333, 0.493], ["Ga", 0.3333, 0.6667, 0.493], ["Ga", 0.3333, 0.1667, 0.493], ["Ga", 0.5, 0.5, 0.493], ["Ga", 0.6667, 0.8333, 0.493], ["Ga", 0.5, 0.0, 0.493], ["Ga", 0.6667, 0.3333, 0.493], ["Ga", 0.8333, 0.6667, 0.493], ["Ga", 0.8333, 0.1667, 0.493], ["N", 0.1667, 0.6667, 0.4792], ["N", 0.3333, 1.0, 0.4792], ["N", 0.1667, 0.1667, 0.4792], ["N", 0.3333, 0.5, 0.4792], ["N", 0.5, 0.8333, 0.4792], ["N", 0.5, 0.3333, 0.4792], ["N", 0.6667, 0.6667, 0.4792], ["N", 0.8333, 1.0, 0.4792], ["N", 0.6667, 0.1667, 0.4792], ["N", 0.8333, 0.5, 0.4792], ["N", 0.0, 0.8333, 0.4792], ["N", 1.0, 0.3333, 0.4792], ["Ga", 0.1667, 0.6667, 0.437], ["Ga", 0.3333, 1.0, 0.437], ["Ga", 0.1667, 0.1667, 0.437], ["Ga", 0.3333, 0.5, 0.437], ["Ga", 0.5, 0.8333, 0.437], ["Ga", 0.5, 0.3333, 0.437], ["Ga", 0.6667, 0.6667, 0.437], ["Ga", 0.8333, 1.0, 0.437], ["Ga", 0.6667, 0.1667, 0.437], ["Ga", 0.8333, 0.5, 0.437], ["Ga", 0.0, 0.8333, 0.437], ["Ga", 1.0, 0.3333, 0.437], ["N", 0.0, 0.5, 0.4232], ["N", 0.1667, 0.8333, 0.4232], ["N", 0.0, 0.0, 0.4232], ["N", 0.1667, 0.3333, 0.4232], ["N", 0.3333, 0.6667, 0.4232], ["N", 0.3333, 0.1667, 0.4232], ["N", 0.5, 0.5, 0.4232], ["N", 0.6667, 0.8333, 0.4232], ["N", 0.5, 0.0, 0.4232], ["N", 0.6667, 0.3333, 0.4232], ["N", 0.8333, 0.6667, 0.4232], ["N", 0.8333, 0.1667, 0.4232], ["Ga", 0.0, 0.5, 0.381], ["Ga", 0.1667, 0.8333, 0.381], ["Ga", 0.0, 0.0, 0.381], ["Ga", 0.1667, 0.3333, 0.381], ["Ga", 0.3333, 0.6667, 0.381], ["Ga", 0.3333, 0.1667, 0.381], ["Ga", 0.5, 0.5, 0.381], ["Ga", 0.6667, 0.8333, 0.381], ["Ga", 0.5, 0.0, 0.381], ["Ga", 0.6667, 0.3333, 0.381], ["Ga", 0.8333, 0.6667, 0.381], ["Ga", 0.8333, 0.1667, 0.381], ["N", 0.1667, 0.6667, 0.3672], ["N", 0.3333, 1.0, 0.3672], ["N", 0.1667, 0.1667, 0.3672], ["N", 0.3333, 0.5, 0.3672], ["N", 0.5, 0.8333, 0.3672], ["N", 0.5, 0.3333, 0.3672], ["N", 0.6667, 0.6667, 0.3672], ["N", 0.8333, 1.0, 0.3672], ["N", 0.6667, 0.1667, 0.3672], ["N", 0.8333, 0.5, 0.3672], ["N", 0.0, 0.8333, 0.3672], ["N", 1.0, 0.3333, 0.3672], ["H", 0.3333, 1.0, 0.3452], ["H", 0.1667, 0.1667, 0.3452], ["H", 0.3333, 0.5, 0.3452], ["H", 0.5, 0.8333, 0.3452], ["H", 0.6667, 0.6667, 0.3452], ["H", 0.6667, 0.1667, 0.3452], ["H", 0.8333, 0.5, 0.3452], ["H", 0.0, 0.8333, 0.3452], ["H", 1.0, 0.3333, 0.3452], ["Ga", 0.9984, 0.499, 0.997], ["Ga", 0.1699, 0.8342, 0.0011], ["Ga", 0.0011, 0.9967, 0.003], ["Ga", 0.1707, 0.3365, 0.0006], ["Ga", 0.3278, 0.6622, 0.9952], ["Ga", 0.3331, 0.1678, 0.0083], ["Ga", 0.505, 0.5062, 0.9996], ["Ga", 0.6662, 0.8344, 0.007], ["Ga", 0.5013, 0.0083, 0.9957], ["Ga", 0.6672, 0.3361, 0.9981], ["Ga", 0.8384, 0.6692, 0.0005], ["Ga", 0.8322, 0.1672, 0.9996], ["N", 0.1666, 0.6635, 0.0127], ["N", 0.3378, 0.0027, 0.0146], ["N", 0.1668, 0.1686, 0.0155], ["N", 0.3372, 0.505, 0.0131], ["N", 0.4962, 0.8349, 0.0104], ["N", 0.5013, 0.337, 0.0136], ["N", 0.6707, 0.6698, 0.0149], ["N", 0.8333, 0.0016, 0.0147], ["N", 0.6657, 0.1682, 0.0127], ["N", 0.8331, 0.4991, 0.0133], ["N", 0.0035, 0.8324, 0.0157], ["N", 0.001, 0.3333, 0.0131], ["Ga", 0.1661, 0.6647, 0.055], ["Ga", 0.3341, 0.9984, 0.0568], ["Ga", 0.1656, 0.1675, 0.0576], ["Ga", 0.3339, 0.5015, 0.0553], ["Ga", 0.4966, 0.8332, 0.0553], ["Ga", 0.5028, 0.3358, 0.0566], ["Ga", 0.6677, 0.6659, 0.057], ["Ga", 0.8343, 0.0019, 0.0571], ["Ga", 0.6662, 0.1668, 0.055], ["Ga", 0.8342, 0.4995, 0.0553], ["Ga", 0.0004, 0.8324, 0.0568], ["Ga", 1.0, 0.3341, 0.0553], ["N", 0.0, 0.5, 0.0698], ["N", 0.1667, 0.8333, 0.0698], ["N", 0.0, 0.0, 0.0698], ["N", 0.1667, 0.3333, 0.0698], ["N", 0.3333, 0.6667, 0.0698], ["N", 0.3333, 0.1667, 0.0698], ["N", 0.5, 0.5, 0.0698], ["N", 0.6667, 0.8333, 0.0698], ["N", 0.5, 0.0, 0.0698], ["N", 0.6667, 0.3333, 0.0698], ["N", 0.8333, 0.6667, 0.0698], ["N", 0.8333, 0.1667, 0.0698], ["Ga", 0.0, 0.5, 0.112], ["Ga", 0.1667, 0.8333, 0.112], ["Ga", 0.0, 0.0, 0.112], ["Ga", 0.1667, 0.3333, 0.112], ["Ga", 0.3333, 0.6667, 0.112], ["Ga", 0.3333, 0.1667, 0.112], ["Ga", 0.5, 0.5, 0.112], ["Ga", 0.6667, 0.8333, 0.112], ["Ga", 0.5, 0.0, 0.112], ["Ga", 0.6667, 0.3333, 0.112], ["Ga", 0.8333, 0.6667, 0.112], ["Ga", 0.8333, 0.1667, 0.112], ["N", 0.1667, 0.6667, 0.1258], ["N", 0.3333, 1.0, 0.1258], ["N", 0.1667, 0.1667, 0.1258], ["N", 0.3333, 0.5, 0.1258], ["N", 0.5, 0.8333, 0.1258], ["N", 0.5, 0.3333, 0.1258], ["N", 0.6667, 0.6667, 0.1258], ["N", 0.8333, 1.0, 0.1258], ["N", 0.6667, 0.1667, 0.1258], ["N", 0.8333, 0.5, 0.1258], ["N", 0.0, 0.8333, 0.1258], ["N", 1.0, 0.3333, 0.1258], ["Ga", 0.1667, 0.6667, 0.168], ["Ga", 0.3333, 1.0, 0.168], ["Ga", 0.1667, 0.1667, 0.168], ["Ga", 0.3333, 0.5, 0.168], ["Ga", 0.5, 0.8333, 0.168], ["Ga", 0.5, 0.3333, 0.168], ["Ga", 0.6667, 0.6667, 0.168], ["Ga", 0.8333, 1.0, 0.168], ["Ga", 0.6667, 0.1667, 0.168], ["Ga", 0.8333, 0.5, 0.168], ["Ga", 0.0, 0.8333, 0.168], ["Ga", 1.0, 0.3333, 0.168], ["N", 0.0, 0.5, 0.1818], ["N", 0.1667, 0.8333, 0.1818], ["N", 0.0, 0.0, 0.1818], ["N", 0.1667, 0.3333, 0.1818], ["N", 0.3333, 0.6667, 0.1818], ["N", 0.3333, 0.1667, 0.1818], ["N", 0.5, 0.5, 0.1818], ["N", 0.6667, 0.8333, 0.1818], ["N", 0.5, 0.0, 0.1818], ["N", 0.6667, 0.3333, 0.1818], ["N", 0.8333, 0.6667, 0.1818], ["N", 0.8333, 0.1667, 0.1818], ["Ga", 0.0, 0.5, 0.224], ["Ga", 0.1667, 0.8333, 0.224], ["Ga", 0.0, 0.0, 0.224], ["Ga", 0.1667, 0.3333, 0.224], ["Ga", 0.3333, 0.6667, 0.224], ["Ga", 0.3333, 0.1667, 0.224], ["Ga", 0.5, 0.5, 0.224], ["Ga", 0.6667, 0.8333, 0.224], ["Ga", 0.5, 0.0, 0.224], ["Ga", 0.6667, 0.3333, 0.224], ["Ga", 0.8333, 0.6667, 0.224], ["Ga", 0.8333, 0.1667, 0.224], ["N", 0.1667, 0.6667, 0.2378], ["N", 0.3333, 1.0, 0.2378], ["N", 0.1667, 0.1667, 0.2378], ["N", 0.3333, 0.5, 0.2378], ["N", 0.5, 0.8333, 0.2378], ["N", 0.5, 0.3333, 0.2378], ["N", 0.6667, 0.6667, 0.2378], ["N", 0.8333, 1.0, 0.2378], ["N", 0.6667, 0.1667, 0.2378], ["N", 0.8333, 0.5, 0.2378], ["N", 0.0, 0.8333, 0.2378], ["N", 1.0, 0.3333, 0.2378], ["H", 0.3333, 1.0, 0.2598], ["H", 0.1667, 0.1667, 0.2598], ["H", 0.3333, 0.5, 0.2598], ["H", 0.5, 0.8333, 0.2598], ["H", 0.6667, 0.6667, 0.2598], ["H", 0.6667, 0.1667, 0.2598], ["H", 0.8333, 0.5, 0.2598], ["H", 0.0, 0.8333, 0.2598], ["H", 1.0, 0.3333, 0.2598], ["O", 0.8436, 0.1637, 0.6447], ["Sm", 0.4804, 0.008, 0.7286], ["O", 0.7988, 0.5273, 0.7595], ["O", 0.1255, 0.8087, 0.6429], ["O", 0.4915, 0.2097, 0.8533], ["O", 0.1956, 0.3317, 0.7612], ["O", 0.6644, 0.3348, 0.6461], ["Sm", 0.36, 0.4722, 0.9324], ["O", 0.6427, 0.803, 0.7517], ["Sm", 0.0081, 0.1584, 0.6681], ["O", 0.0502, 0.4077, 0.8195], ["O", 0.1186, 0.7017, 0.9104], ["Mg", 0.0781, 0.13, 0.7708], ["O", 0.306, 0.0006, 0.7069], ["O", 0.1896, 0.3263, 0.9614], ["O", 0.7233, 0.0715, 0.7711], ["O", 0.6745, 0.7282, 0.8044], ["Mg", 0.2181, 0.1163, 0.8965], ["O", 0.7199, 0.8558, 0.8668], ["Sm", 0.9184, 0.5175, 0.801], ["Sm", 0.7274, 0.3313, 0.8592], ["O", 0.8654, 0.7223, 0.9015], ["Sm", 0.1831, 0.8446, 0.7797], ["Mg", 0.8931, 0.8983, 0.885], ["O", 0.6319, 0.494, 0.8386], ["Sm", 0.3795, 0.2686, 0.7468], ["Sm", 0.4837, 0.6862, 0.8719], ["O", 0.8207, 0.4863, 0.697], ["Sm", 0.5047, 0.1863, 0.9238], ["O", 0.3749, 0.2852, 0.9134], ["O", 0.3091, 0.4881, 0.701], ["Mg", 0.0082, 0.7007, 0.8781], ["O", 0.5058, 0.3512, 0.7041], ["O", 0.1912, 0.8501, 0.9626], ["O", 0.4134, 0.9102, 0.7715], ["O", 0.0027, 0.3301, 0.9095], ["O", 0.2986, 0.1432, 0.6446], ["O", 0.0046, 0.1037, 0.8087], ["O", 0.5392, 0.8566, 0.7035], ["O", 0.3819, 0.5157, 0.8395], ["Sm", 0.1535, 0.064, 0.8293], ["Sm", 0.5809, 0.8764, 0.7908], ["Mg", 0.6717, 0.4946, 0.6679], ["O", 0.656, 0.3377, 0.9586], ["Sm", 0.1067, 0.3633, 0.8637], ["O", 0.0316, 0.0279, 0.9099], ["Sm", 0.5098, 0.6427, 0.7201], ["O", 0.3121, 0.6445, 0.9547], ["Mg", 0.7788, 0.7832, 0.6697], ["O", 0.3916, 0.2691, 0.7989], ["O", 0.688, 0.6472, 0.7013], ["O", 0.9867, 0.4832, 0.645], ["O", 0.0017, 0.3151, 0.695], ["O", 0.6801, 0.8383, 0.6441], ["Mg", 0.6994, 0.0275, 0.8684], ["Sm", 0.089, 0.9685, 0.7191], ["O", 0.2636, 0.5255, 0.8955], ["O", 0.1807, 0.1934, 0.7049], ["Sm", 0.0247, 0.839, 0.9371], ["Sm", 0.8191, 0.3116, 0.9323], ["O", 0.9045, 0.559, 0.8488], ["Mg", 0.742, 0.2527, 0.7539], ["O", 0.5136, 0.4933, 0.6459], ["Sm", 0.3106, 0.9674, 0.6617], ["O", 0.7011, 0.3922, 0.9035], ["O", 0.8295, 0.6632, 0.6469], ["O", 0.7316, 0.3004, 0.8098], ["O", 0.5816, 0.9955, 0.8312], ["Mg", 0.1488, 0.3394, 0.7217], ["O", 0.8621, 0.2104, 0.8564], ["Sm", 0.6971, 0.5564, 0.9287], ["O", 0.3098, 0.0062, 0.9035], ["Sm", 0.5021, 0.4972, 0.8027], ["O", 0.9322, 0.9768, 0.749], ["O", 0.9072, 0.9556, 0.6902], ["O", 0.021, 0.8831, 0.857], ["Sm", 0.8191, 0.7471, 0.7646], ["O", 0.4391, 0.838, 0.8883], ["O", 0.9389, 0.3662, 0.7631], ["Mg", 0.5269, 0.8469, 0.6608], ["O", 0.2871, 0.9667, 0.8216], ["O", 0.2043, 0.0534, 0.7624], ["O", 0.8501, 0.6829, 0.9617], ["O", 0.8272, 0.1529, 0.9599], ["O", 0.9511, 0.7461, 0.8008], ["Sm", 0.7661, 0.9901, 0.7262], ["O", 0.526, 0.5028, 0.7543], ["Sm", 0.4986, 0.1488, 0.8022], ["Sm", 0.8082, 0.7119, 0.838], ["Sm", 0.7944, 0.2924, 0.6749], ["O", 0.1792, 0.3364, 0.6445], ["O", 0.5403, 0.2033, 0.7553], ["Sm", 0.8672, 0.1959, 0.8095], ["O", 0.0073, 0.996, 0.9646], ["Sm", 0.3328, 0.836, 0.9299], ["O", 0.3508, 0.6931, 0.6445], ["O", 0.4862, 0.0233, 0.9566], ["O", 0.0231, 0.7756, 0.7417], ["O", 0.7039, 0.1541, 0.7146], ["O", 0.1284, 0.6267, 0.7753], ["Sm", 0.4456, 0.3768, 0.867], ["O", 0.2083, 0.2235, 0.8629], ["O", 0.5334, 0.5336, 0.9611], ["O", 0.5035, 0.9978, 0.645], ["O", 0.9832, 0.4757, 0.9578], ["O", 0.5376, 0.5624, 0.899], ["Mg", 0.9821, 0.6406, 0.6648], ["Sm", 0.0102, 0.1645, 0.9397], ["Sm", 0.3565, 0.3301, 0.6725], ["O", 0.6284, 0.1297, 0.8934], ["Mg", 0.673, 0.4823, 0.7258], ["O", 0.1222, 0.6556, 0.6944], ["Sm", 0.4126, 0.9867, 0.8628], ["Mg", 0.1232, 0.5345, 0.9254], ["Sm", 0.1834, 0.531, 0.6695], ["Sm", 0.9914, 0.5672, 0.7321], ["Mg", 0.1291, 0.4477, 0.7807]]}, "structure_after_r2scan": {"lattice_angstrom": [[9.567, 5.524, 0.0], [-9.567, 5.524, 0.0], [0.0, 0.0, 46.38]], "sites_fractional": [["Ga", 0.9933, 0.4946, 0.6045], ["Ga", 0.1539, 0.8243, 0.6023], ["Ga", 0.9978, 0.9981, 0.5954], ["Ga", 0.1691, 0.3369, 0.6037], ["Ga", 0.336, 0.6758, 0.6044], ["Ga", 0.3268, 0.1547, 0.6049], ["Ga", 0.4971, 0.4997, 0.6077], ["Ga", 0.6675, 0.8298, 0.604], ["Ga", 0.5039, 0.0035, 0.6053], ["Ga", 0.6589, 0.3336, 0.6061], ["Ga", 0.8269, 0.6627, 0.6059], ["Ga", 0.8304, 0.1667, 0.6036], ["N", 0.1624, 0.6612, 0.5903], ["N", 0.3294, 0.9909, 0.5908], ["N", 0.1657, 0.1666, 0.5903], ["N", 0.3347, 0.5056, 0.5916], ["N", 0.5045, 0.8377, 0.5904], ["N", 0.4896, 0.3285, 0.5917], ["N", 0.6624, 0.6613, 0.5909], ["N", 0.8314, 0.9998, 0.5897], ["N", 0.6657, 0.1705, 0.5908], ["N", 0.8285, 0.4985, 0.591], ["N", 0.9899, 0.8283, 0.5889], ["N", 0.9999, 0.3314, 0.5904], ["Ga", 0.1663, 0.6649, 0.5488], ["Ga", 0.3338, 0.9991, 0.5491], ["Ga", 0.1691, 0.1691, 0.5479], ["Ga", 0.3351, 0.5018, 0.5496], ["Ga", 0.5003, 0.8342, 0.549], ["Ga", 0.4993, 0.3336, 0.5498], ["Ga", 0.6658, 0.665, 0.5494], ["Ga", 0.8307, 0.9999, 0.5477], ["Ga", 0.6659, 0.1677, 0.5492], ["Ga", 0.8323, 0.4995, 0.5494], ["Ga", 0.9982, 0.8301, 0.5473], ["Ga", 0.0002, 0.3337, 0.5489], ["N", 0.0, 0.5, 0.5352], ["N", 0.1667, 0.8333, 0.5352], ["N", 0.0, 0.0, 0.5352], ["N", 0.1667, 0.3333, 0.5352], ["N", 0.3333, 0.6667, 0.5352], ["N", 0.3333, 0.1667, 0.5352], ["N", 0.5, 0.5, 0.5352], ["N", 0.6667, 0.8333, 0.5352], ["N", 0.5, 0.0, 0.5352], ["N", 0.6667, 0.3333, 0.5352], ["N", 0.8333, 0.6667, 0.5352], ["N", 0.8333, 0.1667, 0.5352], ["Ga", 0.0, 0.5, 0.493], ["Ga", 0.1667, 0.8333, 0.493], ["Ga", 0.0, 0.0, 0.493], ["Ga", 0.1667, 0.3333, 0.493], ["Ga", 0.3333, 0.6667, 0.493], ["Ga", 0.3333, 0.1667, 0.493], ["Ga", 0.5, 0.5, 0.493], ["Ga", 0.6667, 0.8333, 0.493], ["Ga", 0.5, 0.0, 0.493], ["Ga", 0.6667, 0.3333, 0.493], ["Ga", 0.8333, 0.6667, 0.493], ["Ga", 0.8333, 0.1667, 0.493], ["N", 0.1667, 0.6667, 0.4792], ["N", 0.3333, 1.0, 0.4792], ["N", 0.1667, 0.1667, 0.4792], ["N", 0.3333, 0.5, 0.4792], ["N", 0.5, 0.8333, 0.4792], ["N", 0.5, 0.3333, 0.4792], ["N", 0.6667, 0.6667, 0.4792], ["N", 0.8333, 1.0, 0.4792], ["N", 0.6667, 0.1667, 0.4792], ["N", 0.8333, 0.5, 0.4792], ["N", 0.0, 0.8333, 0.4792], ["N", 1.0, 0.3333, 0.4792], ["Ga", 0.1667, 0.6667, 0.437], ["Ga", 0.3333, 1.0, 0.437], ["Ga", 0.1667, 0.1667, 0.437], ["Ga", 0.3333, 0.5, 0.437], ["Ga", 0.5, 0.8333, 0.437], ["Ga", 0.5, 0.3333, 0.437], ["Ga", 0.6667, 0.6667, 0.437], ["Ga", 0.8333, 1.0, 0.437], ["Ga", 0.6667, 0.1667, 0.437], ["Ga", 0.8333, 0.5, 0.437], ["Ga", 0.0, 0.8333, 0.437], ["Ga", 1.0, 0.3333, 0.437], ["N", 0.0, 0.5, 0.4232], ["N", 0.1667, 0.8333, 0.4232], ["N", 0.0, 0.0, 0.4232], ["N", 0.1667, 0.3333, 0.4232], ["N", 0.3333, 0.6667, 0.4232], ["N", 0.3333, 0.1667, 0.4232], ["N", 0.5, 0.5, 0.4232], ["N", 0.6667, 0.8333, 0.4232], ["N", 0.5, 0.0, 0.4232], ["N", 0.6667, 0.3333, 0.4232], ["N", 0.8333, 0.6667, 0.4232], ["N", 0.8333, 0.1667, 0.4232], ["Ga", 0.0, 0.5, 0.381], ["Ga", 0.1667, 0.8333, 0.381], ["Ga", 0.0, 0.0, 0.381], ["Ga", 0.1667, 0.3333, 0.381], ["Ga", 0.3333, 0.6667, 0.381], ["Ga", 0.3333, 0.1667, 0.381], ["Ga", 0.5, 0.5, 0.381], ["Ga", 0.6667, 0.8333, 0.381], ["Ga", 0.5, 0.0, 0.381], ["Ga", 0.6667, 0.3333, 0.381], ["Ga", 0.8333, 0.6667, 0.381], ["Ga", 0.8333, 0.1667, 0.381], ["N", 0.1667, 0.6667, 0.3672], ["N", 0.3333, 1.0, 0.3672], ["N", 0.1667, 0.1667, 0.3672], ["N", 0.3333, 0.5, 0.3672], ["N", 0.5, 0.8333, 0.3672], ["N", 0.5, 0.3333, 0.3672], ["N", 0.6667, 0.6667, 0.3672], ["N", 0.8333, 1.0, 0.3672], ["N", 0.6667, 0.1667, 0.3672], ["N", 0.8333, 0.5, 0.3672], ["N", 0.0, 0.8333, 0.3672], ["N", 1.0, 0.3333, 0.3672], ["H", 0.3333, 1.0, 0.3452], ["H", 0.1667, 0.1667, 0.3452], ["H", 0.3333, 0.5, 0.3452], ["H", 0.5, 0.8333, 0.3452], ["H", 0.6667, 0.6667, 0.3452], ["H", 0.6667, 0.1667, 0.3452], ["H", 0.8333, 0.5, 0.3452], ["H", 0.0, 0.8333, 0.3452], ["H", 1.0, 0.3333, 0.3452], ["Ga", 0.9996, 0.5001, 0.9971], ["Ga", 0.1708, 0.8337, 0.0016], ["Ga", 0.0061, 0.9982, 0.003], ["Ga", 0.1733, 0.3395, 0.0029], ["Ga", 0.33, 0.6642, 0.9978], ["Ga", 0.3319, 0.1682, 0.008], ["Ga", 0.5053, 0.5073, 0.9995], ["Ga", 0.6681, 0.8342, 0.0068], ["Ga", 0.5037, 0.0105, 0.997], ["Ga", 0.6701, 0.3399, 0.998], ["Ga", 0.8413, 0.6718, 0.9999], ["Ga", 0.8361, 0.1661, 0.0008], ["N", 0.1667, 0.6633, 0.0137], ["N", 0.3387, 0.0043, 0.015], ["N", 0.1681, 0.17, 0.0168], ["N", 0.3411, 0.5079, 0.0147], ["N", 0.4998, 0.8378, 0.0117], ["N", 0.5018, 0.3373, 0.0134], ["N", 0.6727, 0.6702, 0.0149], ["N", 0.8364, 0.9996, 0.015], ["N", 0.6703, 0.1718, 0.013], ["N", 0.8348, 0.5018, 0.0134], ["N", 0.0052, 0.8327, 0.016], ["N", 0.002, 0.3346, 0.0139], ["Ga", 0.1657, 0.6646, 0.0553], ["Ga", 0.334, 0.9988, 0.0568], ["Ga", 0.1658, 0.1673, 0.0579], ["Ga", 0.3348, 0.5019, 0.056], ["Ga", 0.4973, 0.8335, 0.0554], ["Ga", 0.5026, 0.3358, 0.0562], ["Ga", 0.6682, 0.6659, 0.0567], ["Ga", 0.8347, 0.0015, 0.057], ["Ga", 0.6668, 0.1676, 0.055], ["Ga", 0.8344, 0.5002, 0.0551], ["Ga", 0.0003, 0.8321, 0.0567], ["Ga", 0.0, 0.3346, 0.0556], ["N", 0.0, 0.5, 0.0698], ["N", 0.1667, 0.8333, 0.0698], ["N", 0.0, 0.0, 0.0698], ["N", 0.1667, 0.3333, 0.0698], ["N", 0.3333, 0.6667, 0.0698], ["N", 0.3333, 0.1667, 0.0698], ["N", 0.5, 0.5, 0.0698], ["N", 0.6667, 0.8333, 0.0698], ["N", 0.5, 0.0, 0.0698], ["N", 0.6667, 0.3333, 0.0698], ["N", 0.8333, 0.6667, 0.0698], ["N", 0.8333, 0.1667, 0.0698], ["Ga", 0.0, 0.5, 0.112], ["Ga", 0.1667, 0.8333, 0.112], ["Ga", 0.0, 0.0, 0.112], ["Ga", 0.1667, 0.3333, 0.112], ["Ga", 0.3333, 0.6667, 0.112], ["Ga", 0.3333, 0.1667, 0.112], ["Ga", 0.5, 0.5, 0.112], ["Ga", 0.6667, 0.8333, 0.112], ["Ga", 0.5, 0.0, 0.112], ["Ga", 0.6667, 0.3333, 0.112], ["Ga", 0.8333, 0.6667, 0.112], ["Ga", 0.8333, 0.1667, 0.112], ["N", 0.1667, 0.6667, 0.1258], ["N", 0.3333, 1.0, 0.1258], ["N", 0.1667, 0.1667, 0.1258], ["N", 0.3333, 0.5, 0.1258], ["N", 0.5, 0.8333, 0.1258], ["N", 0.5, 0.3333, 0.1258], ["N", 0.6667, 0.6667, 0.1258], ["N", 0.8333, 1.0, 0.1258], ["N", 0.6667, 0.1667, 0.1258], ["N", 0.8333, 0.5, 0.1258], ["N", 0.0, 0.8333, 0.1258], ["N", 1.0, 0.3333, 0.1258], ["Ga", 0.1667, 0.6667, 0.168], ["Ga", 0.3333, 1.0, 0.168], ["Ga", 0.1667, 0.1667, 0.168], ["Ga", 0.3333, 0.5, 0.168], ["Ga", 0.5, 0.8333, 0.168], ["Ga", 0.5, 0.3333, 0.168], ["Ga", 0.6667, 0.6667, 0.168], ["Ga", 0.8333, 1.0, 0.168], ["Ga", 0.6667, 0.1667, 0.168], ["Ga", 0.8333, 0.5, 0.168], ["Ga", 0.0, 0.8333, 0.168], ["Ga", 1.0, 0.3333, 0.168], ["N", 0.0, 0.5, 0.1818], ["N", 0.1667, 0.8333, 0.1818], ["N", 0.0, 0.0, 0.1818], ["N", 0.1667, 0.3333, 0.1818], ["N", 0.3333, 0.6667, 0.1818], ["N", 0.3333, 0.1667, 0.1818], ["N", 0.5, 0.5, 0.1818], ["N", 0.6667, 0.8333, 0.1818], ["N", 0.5, 0.0, 0.1818], ["N", 0.6667, 0.3333, 0.1818], ["N", 0.8333, 0.6667, 0.1818], ["N", 0.8333, 0.1667, 0.1818], ["Ga", 0.0, 0.5, 0.224], ["Ga", 0.1667, 0.8333, 0.224], ["Ga", 0.0, 0.0, 0.224], ["Ga", 0.1667, 0.3333, 0.224], ["Ga", 0.3333, 0.6667, 0.224], ["Ga", 0.3333, 0.1667, 0.224], ["Ga", 0.5, 0.5, 0.224], ["Ga", 0.6667, 0.8333, 0.224], ["Ga", 0.5, 0.0, 0.224], ["Ga", 0.6667, 0.3333, 0.224], ["Ga", 0.8333, 0.6667, 0.224], ["Ga", 0.8333, 0.1667, 0.224], ["N", 0.1667, 0.6667, 0.2378], ["N", 0.3333, 1.0, 0.2378], ["N", 0.1667, 0.1667, 0.2378], ["N", 0.3333, 0.5, 0.2378], ["N", 0.5, 0.8333, 0.2378], ["N", 0.5, 0.3333, 0.2378], ["N", 0.6667, 0.6667, 0.2378], ["N", 0.8333, 1.0, 0.2378], ["N", 0.6667, 0.1667, 0.2378], ["N", 0.8333, 0.5, 0.2378], ["N", 0.0, 0.8333, 0.2378], ["N", 1.0, 0.3333, 0.2378], ["H", 0.3333, 1.0, 0.2598], ["H", 0.1667, 0.1667, 0.2598], ["H", 0.3333, 0.5, 0.2598], ["H", 0.5, 0.8333, 0.2598], ["H", 0.6667, 0.6667, 0.2598], ["H", 0.6667, 0.1667, 0.2598], ["H", 0.8333, 0.5, 0.2598], ["H", 0.0, 0.8333, 0.2598], ["H", 1.0, 0.3333, 0.2598], ["O", 0.8332, 0.1572, 0.6425], ["Sm", 0.4747, 0.0023, 0.7275], ["O", 0.8027, 0.4697, 0.7565], ["O", 0.1019, 0.7991, 0.6398], ["O", 0.4605, 0.182, 0.8542], ["O", 0.2161, 0.3307, 0.7637], ["O", 0.6405, 0.3361, 0.6449], ["Sm", 0.3561, 0.485, 0.9326], ["O", 0.6249, 0.7924, 0.7513], ["Sm", 0.0024, 0.1578, 0.6669], ["O", 0.0293, 0.3833, 0.8182], ["O", 0.1227, 0.707, 0.9089], ["Mg", 0.0662, 0.1223, 0.7682], ["O", 0.3103, 0.0261, 0.7051], ["O", 0.2054, 0.3356, 0.9651], ["O", 0.6988, 0.0604, 0.7716], ["O", 0.6518, 0.7126, 0.8058], ["Mg", 0.1941, 0.0936, 0.8909], ["O", 0.7239, 0.859, 0.8642], ["Sm", 0.9104, 0.5023, 0.8027], ["Sm", 0.7134, 0.3152, 0.8607], ["O", 0.8618, 0.7222, 0.8956], ["Sm", 0.1652, 0.825, 0.7788], ["Mg", 0.9029, 0.9088, 0.8807], ["O", 0.6151, 0.4712, 0.8353], ["Sm", 0.3702, 0.2546, 0.7444], ["Sm", 0.4787, 0.691, 0.8687], ["O", 0.8235, 0.4889, 0.694], ["Sm", 0.48, 0.1907, 0.9261], ["O", 0.3275, 0.2713, 0.914], ["O", 0.2769, 0.5006, 0.7079], ["Mg", 0.0144, 0.7061, 0.8764], ["O", 0.5111, 0.3669, 0.7027], ["O", 0.1979, 0.8441, 0.9637], ["O", 0.3954, 0.8926, 0.7694], ["O", 0.003, 0.3364, 0.9106], ["O", 0.2824, 0.1034, 0.6429], ["O", 0.9971, 0.0865, 0.8064], ["O", 0.5361, 0.8505, 0.7007], ["O", 0.3537, 0.5063, 0.8385], ["Sm", 0.1774, 0.083, 0.8242], ["Sm", 0.5564, 0.8548, 0.7914], ["Mg", 0.6619, 0.4987, 0.6683], ["O", 0.6584, 0.347, 0.9586], ["Sm", 0.1055, 0.369, 0.8634], ["O", 0.0187, 0.022, 0.9096], ["Sm", 0.5026, 0.6277, 0.7183], ["O", 0.3201, 0.6496, 0.9581], ["Mg", 0.7784, 0.7819, 0.6688], ["O", 0.3803, 0.2471, 0.7988], ["O", 0.7009, 0.6527, 0.7013], ["O", 0.9794, 0.4793, 0.6437], ["O", 0.9963, 0.3223, 0.692], ["O", 0.6836, 0.8376, 0.6426], ["Mg", 0.6738, 0.0141, 0.8732], ["Sm", 0.0757, 0.9493, 0.717], ["O", 0.2632, 0.5518, 0.8956], ["O", 0.1725, 0.1967, 0.7063], ["Sm", 0.0405, 0.8471, 0.9347], ["Sm", 0.7992, 0.2772, 0.9341], ["O", 0.8998, 0.5465, 0.8515], ["Mg", 0.7512, 0.2562, 0.7529], ["O", 0.4966, 0.4947, 0.6472], ["Sm", 0.2924, 0.9088, 0.6638], ["O", 0.6309, 0.3822, 0.8989], ["O", 0.8176, 0.6577, 0.6456], ["O", 0.728, 0.2855, 0.8106], ["O", 0.5685, 0.986, 0.8328], ["Mg", 0.1224, 0.3332, 0.725], ["O", 0.8474, 0.1943, 0.8604], ["Sm", 0.699, 0.5653, 0.9275], ["O", 0.2935, 0.998, 0.9072], ["Sm", 0.4709, 0.4774, 0.8007], ["O", 0.9194, 0.9602, 0.7487], ["O", 0.9015, 0.9517, 0.6891], ["O", 0.077, 0.9126, 0.8611], ["Sm", 0.7957, 0.7279, 0.764], ["O", 0.4709, 0.8642, 0.8894], ["O", 0.9641, 0.3269, 0.7531], ["Mg", 0.5383, 0.8559, 0.6589], ["O", 0.2791, 0.9448, 0.8185], ["O", 0.1901, 0.0394, 0.7615], ["O", 0.8588, 0.6946, 0.9614], ["O", 0.8352, 0.1383, 0.9618], ["O", 0.9277, 0.7236, 0.802], ["Sm", 0.7578, 0.985, 0.7253], ["O", 0.5549, 0.5075, 0.7544], ["Sm", 0.4985, 0.1285, 0.8006], ["Sm", 0.7848, 0.6903, 0.8404], ["Sm", 0.7737, 0.2813, 0.6724], ["O", 0.1853, 0.3347, 0.6434], ["O", 0.5388, 0.1976, 0.7538], ["Sm", 0.8441, 0.1571, 0.8138], ["O", 0.042, 0.0096, 0.9656], ["Sm", 0.3478, 0.8349, 0.9313], ["O", 0.3484, 0.716, 0.6436], ["O", 0.499, 0.0319, 0.9582], ["O", 0.0016, 0.7499, 0.7411], ["O", 0.7007, 0.1544, 0.7137], ["O", 0.1182, 0.6011, 0.775], ["Sm", 0.4396, 0.3705, 0.8688], ["O", 0.1982, 0.225, 0.861], ["O", 0.5377, 0.5436, 0.9615], ["O", 0.5106, 0.0072, 0.645], ["O", 0.9785, 0.4721, 0.9585], ["O", 0.5337, 0.5726, 0.8981], ["Mg", 0.9676, 0.6323, 0.6633], ["Sm", 0.0337, 0.1755, 0.9397], ["Sm", 0.3499, 0.2905, 0.6699], ["O", 0.6381, 0.1459, 0.8992], ["Mg", 0.6807, 0.4712, 0.7255], ["O", 0.1342, 0.6887, 0.6899], ["Sm", 0.3659, 0.9582, 0.8629], ["Mg", 0.1054, 0.5348, 0.9246], ["Sm", 0.1847, 0.529, 0.6682], ["Sm", 0.0016, 0.5487, 0.729], ["Mg", 0.1211, 0.424, 0.7811]]}, "definitions": "The barrier for holes is the channel's valence edge less the insulator's, and that for electrons is the insulator's conduction edge less the channel's. By our own rule, the glass's valence edge passes over one filled level for every 20 anions, which in oxides usually puts it 0.2 to 0.7 eV under the highest, and with nitrogen can put it further. Its conduction edge passes over up to as many empty levels that are spread over fewer than ten atoms.", "run_times": ["r²SCAN and HSE06 on the channel's crystal in our DFT code (4 atoms): 11 s on 16 vCPUs (Intel Xeon).", "melt, quench and vibrations of the glass with PET-MAD, 6 runs (101 atoms): 1,497 to 2,161 s each on 4 vCPUs (AMD EPYC).", "r²SCAN relaxation of the glass in our DFT code, 6 runs (101 atoms): 133 to 347 s each on 16 vCPUs (Intel Xeon).", "levels of the glass in our DFT code, once with HSE06 and twice with dielectric-dependent PBE0, 6 runs (101 atoms): 343 to 809 s each on 16 vCPUs (Intel Xeon).", "melt and quench of the insulator on the channel with PET-MAD, 10 runs (285 atoms): 1,226 to 1,801 s each on 16 vCPUs (AMD EPYC, Intel Xeon).", "r²SCAN relaxation of the stack in our DFT code, 10 runs (375 atoms): 490 to 1,207 s each on 16 vCPUs (Intel Xeon)."]}